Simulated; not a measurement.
{"film": "amorphous Ga–Zn oxide (Ga:Zn = 5:1)", "defect": "an oxygen vacancy", "method": "Plane-wave PAW DFT in VASP 6.6.1, with the potentials In_d, Ga_d_GW, Zn, O and H, at 450 eV, in a periodic amorphous cell of about 72 metal atoms, made self-consistent at the one k-point (¼, ¼, ¼). Each run begins with a rough one in PBEsol, which in a charged cell gives a BRMIX warning, as it starts from neutral atoms. Every run is a single point at a structure that r²SCAN relaxed in our DFT code, in a cell that a learned potential had quenched. A defect's structure is a minimum from a search about one site. It needn't be the lowest there, nor its charge the stable one. The cell has one defect for about 100 O, and a uniform background cancels any charge. Its O are matched to the perfect film's by the least movement, which also names any vacant site, and a distance from the defect is from the nearest of that site and its H. r²SCAN and LAK are meta-GGAs, and HSE06 is a screened hybrid. A quadrupole coupling, as NMR sees it, is C_Q = eQV_zz/h, where V_zz is the largest principal value in size of the electric field gradient at the nucleus, with the atoms at rest and no spin. η is that tensor's asymmetry, from 0 to 1, and near 1 the sign of C_Q means little. Q is 2.85783 for ²H, −25.58 for ¹⁷O, 772 for ¹¹⁵In, 107 for ⁷¹Ga and 122 for ⁶⁷Zn, in mb (Pyykkö, Mol. Phys. 116, 1328, 2018), the last good to 8%. The cores are frozen, so their polarisation is left out. The atoms described are any H, any hydroxyl's O, the nearest metal to any H on metal and, where electrons are trapped, the nearby metal or pair of metals whose spheres gain most s electrons in r²SCAN. Beside an H, those must also match the metals that hold the electrons in our DFT code. If that leaves no O or no metal, the most changed one is added, which is that within 4 Å whose 1s level the defect moves most, up or down. In, Ga and Zn count as bonded to O within 2.65, 2.35 and 2.5 Å, and to H within 2.45, 2.2 and 2.25, and H to O within 1.3.", "film's_making": "The film is modelled by 8 cubic, periodic and stoichiometric cells of 174 atoms, with no surface and no hydrogen of their own. A learned potential cooled each from a melt, at 10 K/ps from 1,900 to 700 K, at no pressure. r²SCAN relaxed the cells to zero pressure, though a cube keeps a shear stress of about 1 GPa, and aged them: it put a vacancy (neutral, and +2) or a proton at each O, or a hydride beside each metal atom, relaxed, undid that and relaxed again, and kept any form that was over 0.04 eV lower with no O–O or metal–metal bond. A wider search can still find lower ones. A sputtered or ALD film isn't made so, and its structure may differ.", "known_errors": "Against PySCF's r²SCAN with all electrons in 11 small molecules, the gradients at In, Ga and Zn were on average 10 to 12% too small with the usual potentials, and 2 to 4% with semicore ones, which free the next s and p shells. With either they were about 4% too small at O, and 3% too large at H. In four cells of amorphous InGaZnO₄, semicore potentials raised In's by 10%, Ga's by 9% and Zn's by 4%. No value here is corrected for that. In five defects' cells with the usual potentials, a cutoff of 600 eV or four k-points moved an element's in r²SCAN by under 1% on average. No larger cell was tried, and no second code has repeated a film.", "lab_check": "Against seven measured couplings of Zn, Ga and O in crystalline oxides and hydroxides, r²SCAN's median miss was 20%, which misses our bar of 15%, LAK's 20% and HSE06's 18%. r²SCAN's were 20 to 26% too small at three Ga, 43% at the one Zn, and up to 17% too large at three O. With semicore potentials, which we tried afterwards, its median miss was 18%. We found none at In or H, or in a film.", "series": "Quadrupole couplings: oxygen vacancies in amorphous Ga–Zn oxide (Ga:Zn = 5:1)", "cell": {"name": "cell 4, site 165", "atoms_with_no_defect": "Ga60 Zn12 O102", "side_Å": 12.78, "film's_density_g/cm³": 5.2}, "charge": "0", "metals_about_the_vacant_site_in_the_perfect_film": "Ga3", "atoms_within_4_Å_of_the_defect_or_described_below,_by_their_numbers_in_this_cell,_xyz_in_Å": "the vacant site: 0.00 0.00 0.00; Ga 40: 0.14 -0.46 1.45; Ga 28: -1.26 1.04 0.09; Ga 43: 1.92 0.54 -0.80; O 159: 2.02 -0.24 1.07; O 94: 1.02 0.75 -2.42; O 162: 1.80 2.22 -0.07; O 89: -2.87 0.04 0.20; O 73: -1.39 2.06 -1.48; O 75: -0.88 -2.75 -0.43; O 95: 0.43 -2.19 2.00; O 110: -1.02 2.60 1.10; O 153: -0.51 0.29 3.19; O 82: 3.32 -0.59 -1.14; Ga 33: 0.64 -3.50 0.37; O 134: 1.53 -2.37 -2.28; Ga 0: -0.25 2.01 -3.04; Ga 32: -1.74 -2.51 -2.04; O 79: -2.50 -0.95 -2.61; Zn 66: 0.53 3.72 1.17; O 161: 2.46 -3.07 0.13; Zn 69: 3.21 1.04 2.08; Ga 5: -3.71 -0.23 -1.41; Ga 8: 3.39 -1.76 1.18", "nuclei": [{"nucleus": "¹⁷O of atom 159", "is": "the most changed O within 4 Å", "neighbours_(and_how_many_O_each_metal_has)": "Ga at 1.94 Å (3 O), Zn at 2.01 Å (4 O), Ga at 2.03 Å (4 O), Ga at 2.05 Å (5 O)", "from_the_defect_Å": 2.3, "in_the_perfect_film": "Ga at 1.82 Å (4 O), Zn at 1.91 Å (4 O), Ga at 1.92 Å (5 O)", "moved_from_there_Å": 0.63, "in_the_perfect_film_in_r²SCAN": {"C_Q_MHz": 4.01, "η": 0.71}, "C_Q_MHz": {"r²SCAN": -1.98, "LAK": -1.87, "HSE06": -2.02}, "η": {"r²SCAN": 0.83, "LAK": 0.9, "HSE06": 0.79}}, {"nucleus": "⁷¹Ga of atom 40", "is": "a metal with a share of the trapped electrons", "neighbours": "O at 1.84, 1.94 and 2.00 Å; nearest metal Ga at 2.46 Å", "from_the_defect_Å": 1.52, "in_the_perfect_film": "O at 1.82, 1.82, 1.84 and 1.89 Å; nearest metal Ga at 2.91 Å", "moved_from_there_Å": 0.36, "s_electrons_gained_in_r²SCAN": 0.11, "in_the_perfect_film_in_r²SCAN": {"C_Q_MHz": -14.7, "η": 0.75}, "C_Q_MHz": {"r²SCAN": -37.0, "LAK": -38.1, "HSE06": -38.4}, "η": {"r²SCAN": 0.5, "LAK": 0.48, "HSE06": 0.48}}, {"nucleus": "⁷¹Ga of atom 28", "is": "a metal with a share of the trapped electrons", "neighbours": "O at 1.87, 1.88 and 1.90 Å; nearest metal Ga at 2.46 Å", "from_the_defect_Å": 1.63, "in_the_perfect_film": "O at 1.82, 1.83, 1.84 and 1.86 Å; nearest metal Ga at 3.04 Å", "moved_from_there_Å": 0.27, "s_electrons_gained_in_r²SCAN": 0.07, "in_the_perfect_film_in_r²SCAN": {"C_Q_MHz": -13.0, "η": 0.84}, "C_Q_MHz": {"r²SCAN": 22.7, "LAK": 23.0, "HSE06": 23.3}, "η": {"r²SCAN": 0.76, "LAK": 0.82, "HSE06": 0.78}}], "other_atoms_within_4_Å": {"columns": "the atom (and its neighbours), its distance from the defect in Å, C_Q in MHz in the perfect film in r²SCAN, the same here in r²SCAN, LAK and HSE06, and η here in r²SCAN", "rows": ["Ga 43 (4 O) 2.15 12.2 39.1 39.3 40.3 0.32", "O 94 (Ga3) 2.73 5.31 5.42 5.02 5.61 0.68", "O 162 (Ga2Zn) 2.86 4.18 4.81 4.46 4.98 0.55", "O 89 (Ga2Zn) 2.88 6.14 5.59 5.28 5.78 0.22", "O 73 (Ga3) 2.89 4.83 5.07 4.77 5.26 0.59", "O 75 (Ga3) 2.92 4.48 3.98 3.70 4.16 0.71", "O 95 (Ga3) 3.00 5.75 6.13 5.82 6.27 0.41", "O 110 (Ga2Zn) 3.01 5.75 5.60 5.31 5.73 0.08", "O 153 (Ga3) 3.24 6.07 5.51 5.20 5.69 0.36", "O 82 (Ga3) 3.56 4.43 4.23 4.04 4.38 0.89", "Ga 33 (5 O) 3.58 -20.5 -22.0 -22.3 -22.9 0.30", "O 134 (Ga2) 3.63 4.56 4.68 4.37 4.85 0.79", "Ga 0 (5 O) 3.66 -14.7 12.9 12.8 13.4 0.80", "Ga 32 (4 O) 3.67 27.0 25.0 24.9 25.7 0.42", "O 79 (Ga2Zn) 3.73 4.85 4.83 4.46 5.06 0.37", "Zn 66 (4 O) 3.93 45.1 43.4 44.4 44.1 0.71", "O 161 (Ga3) 3.93 -4.35 -4.30 -4.14 -4.43 0.96", "Zn 69 (4 O) 3.97 37.5 26.9 27.3 27.0 0.12", "Ga 5 (4 O) 3.98 13.3 -13.9 -13.9 -14.4 0.84", "Ga 8 (5 O) 4.00 7.5 12.7 12.7 13.1 0.60"]}, "run_times": ["r²SCAN ground state, with core levels and field gradients, in VASP, 2 runs (173 to 174 atoms): 527 to 579 s each on 16 vCPUs (AMD EPYC, Intel Xeon).", "LAK ground state, with core levels and field gradients, in VASP (173 atoms): 780 s on 16 vCPUs (Intel Xeon).", "HSE06 ground state, with core levels and field gradients, in VASP (173 atoms): 3,255 s on 16 vCPUs (AMD EPYC)."]}